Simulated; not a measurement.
{"formula": "CaS", "space_group": "Fm-3m", "property": "the optical frequencies, with the atoms that move in each", "method": {"name": "lattice dynamics at Γ, starting from the crystal as relaxed in HSEsol", "program": "our DFT code", "run_in": "HSEsol", "as_run": ["Our DFT code calculated the vibrations at Γ by perturbation theory in HSEsol, for the relaxed crystal."], "in_general": "The harmonic frequencies at the zone centre of the primitive cell are calculated in the ground state's own method and magnetic order, for a metal or an insulator. They leave out the longitudinal shift, anharmonicity and the rest of the zone, so they can't show that a crystal is stable. Against 15 or more crystals' measurements, r²SCAN's and HSE06's highest frequency was typically 2 or 3% off, more if soft. Our DFT code gives the force constants, or VASP the forces on displaced atoms, from which our own scripts take them. The scripts impose the crystal's symmetry and the acoustic sum rule, and find the modes."}, "notes": ["Our DFT code calculated the vibrations at Γ by perturbation theory in HSEsol, for the relaxed crystal."], "structure": {"cell": {"a": 5.646}, "sites": [["Ca", "4a", 0, 0, 0], ["S", "4b", 0.5, 0.5, 0.5]], "relaxed_in": "HSEsol", "starting_structure": "a measured one from the Crystallography Open Database"}, "values": {"lowest_optical_vibration_at_Γ_in_cm⁻¹": 235, "highest_vibration_at_Γ_without_the_longitudinal_shift_in_cm⁻¹": 235}, "notes_on_the_results": {"notes": ["Optical vibrations at Γ in cm⁻¹: 235 (×3). Its kinetic energy is 56% S and 44% Ca. In a polar crystal these are the transverse frequencies.", "Each element's frequency in cm⁻¹, if one of its atoms moved in every primitive cell, all in step, with the other atoms held, as a root mean square over sites and directions: Ca 157 and S 175. That leaves out the forces between an atom and its own copies, the nearest 4.0 Å away, so an atom that moved alone could be far faster. The root mean square of all the frequencies at Γ, with the three acoustic ones as zero, is 166 cm⁻¹."]}, "run_times": {"this_calculation": ["Our DFT code, HSEsol DFPT Γ-point phonons with their ground state (2 atoms, 6×6×6 k-mesh): 37 s on 16 vCPUs (Intel Xeon)."]}}